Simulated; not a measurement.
{"formula": "Ba2LaAlTe5", "space_group": "Cmc2_1", "property": "band gap under pressure", "method": {"name": "r²SCAN+rVV10, from cells of slightly less and more volume with the shape and atoms relaxed, at 0 K", "program": "dft", "known_error": "In our tests of r²SCAN on nine mostly stiff crystals without moments, the gap's dE/d ln V was on average 1.0 eV from the measured one and its dE/dP 7 meV per GPa, though a soft crystal's error per GPa can be many times that."}, "notes": ["The slopes leave out spin–orbit coupling, which can change them.", "The remaining notes are on the crystal's structure and ground state.", "The gap in r²SCAN+rVV10 is typically 20 to 30% too narrow, by our tests.", "With spin–orbit coupling a gap in r²SCAN+rVV10 is usually too narrow, so it needn't be nearer the real one than the gap without."], "values": {"gap_slope_with_pressure_meV_per_GPa": null, "gap_slope_with_log_volume_eV": null, "least_direct_gap_slope_with_log_volume_eV": 1.65, "hydrostatic_bulk_modulus_GPa": 30.5}, "structure": {"cell": {"a": 4.556, "b": 20.293, "c": 14.33}, "sites": [["Ba", "4a", 0, 0.1202, 0], ["Ba", "4a", 0, 0.1218, 0.3522], ["La", "4a", 0, 0.2001, 0.6579], ["Al", "4a", 0, 0.442, 0.268], ["Te", "4a", 0, 0.0348, 0.6665], ["Te", "4a", 0, 0.299, 0.0056], ["Te", "4a", 0, 0.3159, 0.3202], ["Te", "4a", 0, 0.3533, 0.6757], ["Te", "4a", 0, 0.4977, 0.9256]], "relaxed_in": "r²SCAN+rVV10", "starting_structure": "a calculated one from the Alexandria database"}, "ground_state": {"method": "r²SCAN+rVV10", "program": "dft", "energy_above_hull_meV_per_atom": 14, "band_gap_eV": 1.33, "band_gap_with_spin_orbit_eV": 1.13, "magnetic_order": "none"}, "notes_on_the_results": {"notes": ["With 2% less and more volume (steps of 0.02 in ln V), and the shape and atoms relaxed, the pressure changes by +0.64 and −0.58 GPa, which is a bulk modulus of 30.5 GPa. Each 1% of volume changes a by 0.18%, b by 0.46% and c by 0.35%.", "The r²SCAN+rVV10 gap changes by −45 meV when squeezed and by +33 meV when stretched. Those make no single slope, as the bottom of the conduction bands moves to another k-point when squeezed. The squeezed side alone gives a dE/d ln V of 2.24 eV and the stretched side 1.63, and neither counts as a result.", "The least direct gap changes by −33 meV when squeezed and by +33 meV when stretched, so its dE/d ln V is 1.65 eV and its dE/dP is −53.9 meV per GPa."]}, "run_times": {"this_property": ["r²SCAN+rVV10 relaxation in a fixed cell, 8 runs (18 atoms, 81 k-points): from 18 s (1 step) to 75 s (6 steps) on 16 vCPUs (AMD EPYC), summing to 5.5 min.", "r²SCAN+rVV10 single point with band energies, 3 runs (18 atoms, 20 k-points, bands at 21 k-points): 13 to 16 s each on 16 vCPUs, summing to 44 s.", "Together these used 1.7 vCPU-hours."]}}